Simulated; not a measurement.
{"formula": "KTl3V2Cl9", "space_group": "C2/m", "property": "magnetic ground state among collinear orders", "method": {"name": "r²SCAN+U+rVV10 (U = 1 eV on V)", "program": "dft", "known_error": "On oxides and halides with a U in our tests, it told rightly whether a magnet has a net moment or is an antiferromagnet in 158 of 184, missed measured ordered moments by 0.3 μB on average, and gave an order to 10 of 11 that really have none. Its competing phases and elements may have used any of our builds. Put on one zero, their energies agreed within 0.13 meV per atom in nine of ten, but about one magnetic run in fifty ended in another state."}, "notes": ["The moments are spins alone, and a site's is that within a sphere whose radius is about 0.4 of its atom's shortest bond.", "The values with spin–orbit coupling rest on a further run, with no atom moved and the spins started along c. All the others leave it out.", "In our tests on five chlorides and bromides, the gap in r²SCAN with a U was up to 1.5 eV too narrow.", "With a U, an order of the d orbitals can distort a crystal far more than it really does."], "caution": "Some of these results are doubtful; see the notes after them.", "values": {"magnetic_order": "antiferromagnetic", "kind_of_order_is_decided_in_this_method": true, "net_moment_μB_per_formula_unit": 0.0, "site_moments_μB": {"V": [2.08, -2.08]}, "with_spin_orbit": {"sizes_of_spin_moments_μB": {"V": 2.08}}, "without_it_on_the_same_k_points": {"sizes_of_spin_moments_μB": {"V": 2.08}}, "list_of_orders": [{"order": "the ground state's order (spins opposed in none of the V–V pairs at 4.95 Å, all at 5.06 Å and none at 7.95 Å)", "energy_meV_per_magnetic_atom": -7.0}, {"order": "spins opposed in none of the V–V pairs at 4.95 Å, all at 5.06 Å and all at 7.95 Å", "energy_meV_per_magnetic_atom": -6.9}, {"order": "spins opposed in none of the V–V pairs at 4.95 Å, half at 5.06 Å and half at 7.95 Å", "energy_meV_per_magnetic_atom": -3.8}, {"order": "parallel spins", "energy_meV_per_magnetic_atom": 0}, {"order": "spins opposed in all of the V–V pairs at 4.95 Å, all at 5.06 Å and none at 7.95 Å", "energy_meV_per_magnetic_atom": 24}]}, "structure": {"cell": {"a": 12.034, "b": 7.023, "c": 9.85, "beta": 90.72}, "sites": [["K", "2a", 0, 0, 0], ["Tl", "2c", 0, 0, 0.5], ["Tl", "4i", 0.324, 0, 0.7676], ["V", "4i", 0.335, 0, 0.3486], ["Cl", "2d", 0, 0.5, 0.5], ["Cl", "4f", 0.25, 0.25, 0.5], ["Cl", "4i", 0.1686, 0, 0.2224], ["Cl", "8j", 0.0875, 0.2544, 0.7834]], "relaxed_in": "r²SCAN+U+rVV10 (U = 1 eV on V)", "starting_structure": "a calculated one from the Alexandria database"}, "ground_state": {"method": "r²SCAN+U+rVV10", "program": "dft", "energy_above_hull_meV_per_atom": 60}, "notes_on_the_results": {"notes": ["By their coarse meshes of k-points, the list's energies can be several meV off.", "The crystal's relaxation began in space group P-3m1 with 15 atoms in the primitive cell, and didn't keep that symmetry.", "Spins are parallel out to 4.94 Å, and opposed in all of the V–V pairs at 5.06 Å and in all at 6.97 Å. The pairs that Cl bridges at over 140° are V–Cl–V at 4.94 Å (180°), all parallel; and V–Cl–V at 5.06 Å (180°), all opposed.", "This is the lowest state found from 12 collinear starts. The list's distances and energies, per V, are from rougher runs with fewer k-points, on the structure relaxed from parallel spins. With the two compared states relaxed and with the full k-points, this state lies 7.3 meV per V below parallel spins. The list leaves out further states, from +0.3 up.", "The electrons with a U may settle in several states, and this is the lowest that a search found in this cell. The orbitals with a U have less symmetry than the starting structure, and the atoms were free to follow.", "The ground state's band edges weren't searched for again with spin–orbit coupling, so its gap with that may be too wide."]}}